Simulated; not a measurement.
{"formula": "Ti3VSe8", "space_group": "R-3m", "property": "orbital make-up of the electronic states", "method": {"name": "r²SCAN+rVV10, with Löwdin's projections of the states", "program": "our DFT code", "known_error": "In our tests on 61 crystals, our DFT code and VASP agreed within 0.05 eV on a centre and 1 point on a share nine times in ten, but another choice of orbitals often changes a share by 10 to 60% of itself, and typically moves a centre by 0.1 eV, or by 0.3 for an early metal's d and 0.7 for a metal's p."}, "notes": ["Our DFT code projects the states on free atoms' orbitals, made orthogonal by Löwdin's method, and our own script averages over energy, so counts and shares are approximate.", "A shell's centre is the mean energy of the middle 80% of its filled states, over all its element's atoms, and its marks are the means around their 10% and 90% points. Its count includes its share of the bonds, so a formally empty shell has one too.", "Energies are from the Fermi level, and states are counted down to −17 eV. A shell may have gaps between its marks, so its centre is a mean and needn't be a level. Weight in a distant band can pull a mark far out, and the centre too.", "Densities of states are of both spins, and are converged to about 5%, except beside narrow peaks and in dips. Those at the Fermi level are averaged over about 0.1 eV, so beside a steep edge they take in its tail.", "The rest of the states lies in shells that aren't named, such as most elements' outer s, or in no orbital, as between the atoms. Most metals' empty p shells aren't projected on, so their neighbours' counts and shares take in part of that weight.", "These states are calculated without spin–orbit coupling, which would split Se 4p.", "The remaining notes are on the crystal's structure and ground state.", "Without a U, r²SCAN+rVV10 can turn an insulating sulfide or selenide with moments into a metal, as r²SCAN did GaV₄S₈ in our tests, though most such metals had no gap in HSE06 either.", "r²SCAN+rVV10 can give a metal moments that are too large, or that the real one lacks, and can choose the wrong order."], "caution": "The crystal's structure or ground state is in some doubt; see the notes after the results.", "structure": {"cell": {"a": 6.999, "c": 18.908}, "sites": [["Ti", "9d", 0.5, 0, 0.5], ["V", "3b", 0, 0, 0.5], ["Se", "6c", 0, 0, 0.2486], ["Se", "18h", 0.1654, 0.8346, 0.581]], "relaxed_in": "r²SCAN+rVV10", "starting_structure": "a calculated one from the Alexandria database"}, "values": {"filled_shells": {"Ti 3d": {"electrons_per_atom": 2.7, "centre_eV": -2.88, "lower_mark_eV": null, "upper_mark_eV": -1.2}, "V 3d": {"electrons_per_atom": 3.7, "centre_eV": -2.25, "lower_mark_eV": -5.2, "upper_mark_eV": -0.3}, "Se 4p": {"electrons_per_atom": 4.4, "centre_eV": -2.91, "lower_mark_eV": -4.7, "upper_mark_eV": -1.2}}, "states_at_the_fermi_level_per_eV_per_atom": 0.32, "mean_states_per_eV_per_atom_in_ranges_from_the_fermi_level": {"−1.5 to 0 eV": 0.46, "−0.3 to 0 eV": 0.26, "0 to 0.3 eV": 0.5, "0 to 1.5 eV": 0.67}, "shares_at_the_fermi_level_percent": {"Se 4p": 37, "V 3d": 36, "Ti 3d": 25, "the rest": 2}, "states_at_the_fermi_level_per_eV_per_atom_of_its_element": {"Ti 3d": 0.32, "V 3d": 1.41, "Se 4p": 0.18}}, "ground_state": {"method": "r²SCAN+rVV10", "program": "our DFT code", "energy_above_hull_meV_per_atom": 22, "magnetic_order": "antiferromagnetic", "kind_of_order_is_decided_in_this_method": false}, "notes_on_the_results": {"notes": ["Part of Ti 3d lies far down, among the s bands, which pull its lower mark down to −7.1 eV, so that isn't given as a value.", "Within 1.5 eV of the Fermi level the density of states, per eV and atom and averaged over about 0.1 eV, is highest (1.45) at the upper end of that range. Within 1.5 eV of the Fermi level it is lowest (0.24) at −0.10 eV.", "The remaining notes are on the crystal's structure and ground state.", "The magnetic order is undecided, since the lowest states are too close to rank with confidence."]}, "run_times": {"this_property": ["Our DFT code, r²SCAN+rVV10 single point with density of states (24 atoms, 6×6×6 k-mesh, 11×11×11 k-mesh for the density of states, spin-polarised): 4.5 min on 16 vCPUs (AMD EPYC)."]}}